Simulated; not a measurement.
{"what": "Modifying a surface, as before an etch: added HF, on GaN(0001), with OH on three in four of the top Ga atoms and H₂O on the rest", "coverage": "8 HF molecules in the cell, which is 7.6 per nm², or 2/3 for each (1×1) cell of the unreconstructed face", "series": "The coverage changes, through 1, 2, 4, 6 and 8 in the cell.", "method": "Plane-wave PAW DFT in our DFT code, with a smooth cutoff centred on 570 eV, a Γ-centred 2×2 mesh, a dipole correction, and Gaussian smearing of 0.02 eV, extrapolated to zero. Slabs and gases were relaxed in r²SCAN+rVV10. RPBE, rev-vdW-DF2 and HSE06 are single points on the r²SCAN+rVV10 structures and lattice, and of those only rev-vdW-DF2 has dispersion. The cell keeps the untreated lattice, so a modified layer can be strained. Energies have no zero-point, thermal or spin–orbit terms, and none is a barrier. Each slab's energy had a search for lower electronic states, spin-polarised ones included (a lighter one in HSE06). Each gas is the lowest of a few shapes, in each functional's own lowest spin, which needn't be the measured ground state.", "starting_surface": "Ga₄₈H₂₄N₄₈O₁₂, over 104.9 Å². The slab was cut from the bulk crystal, with 4 bilayers, and H on three in four of the back's N atoms, which fills its bands. The lowest 2 bilayers and those H are held. The top's arrangement is the lowest in DFT of several that annealing with the learned potential PET-MAD-S proposed. The slab is undoped, so the field of the crystal's spontaneous polarisation isn't screened by carriers.", "search": "Basin hopping with short anneals, on the learned potentials PET-MAD-XS and PET-MAD-S (1.6), which have no spin, tried 14,441 structures, with the added atoms on the surface, in its bonds and beneath it. From the lowest, 200 more were tried on another learned potential. The lowest structures at a neighbouring coverage (after a further search) and with other added elements were also tried here, first on a learned potential. The structure shown was missed by this coverage's own search, and found by a further search from a neighbouring coverage's lowest. The surface's own atoms could move, but none was added or lost. A structure didn't count if a molecule had come off (but for a hydride that hydrogen bonds hold), if two like added atoms had bonded, if one lay among the held atoms, or if it stood over 6 Å above the starting top. DFT calculated 28 of them and relaxed 23, with PET-MAD-S choosing the optimiser's steps. The lowest in this cell needn't be the real surface's form, nor one that it can reach.", "known_errors": "This surface's values haven't been checked against measurements. On elemental metals, r²SCAN+rVV10 overbound 14 measured adatoms by a mean 12% of their bonds (0.41 eV), and RPBE erred by 5%. Against nine measured enthalpies of reactions among main-group gases, the bare electronic energies were off by a mean 2% (0.16 eV) in r²SCAN+rVV10, 8% in RPBE, 5% in rev-vdW-DF2 and 2% in HSE06. Against four of tungsten's fluorides, which also lack spin–orbit coupling, r²SCAN+rVV10 overbound by a mean 7% (0.9 eV). Removal energies haven't been checked against measurements, and aren't etch rates. They can jump by several eV between coverages, with how well the hole heals. Of about 1,600 whose remaining atoms another calculation also reached, a fifth were over 10% lower with the rest in its lowest known form. RPBE's removal energies can be far below the others'. In one test each on Si, TiN and HfO₂, relaxing the slabs in RPBE at its own volume raised them by 1, 5 and 19% (up to 0.65 eV), which closed under a fifth of that difference. A second search, twice as hard and from another seed, ended over 0.05 eV a cell above or below the first in 3 of 78 plain overlayers, and in 33 of 76 rebuilt layers. Those 33 differed by a median 3% of the mean reaction energy (0.04 eV), and four by over 10%. On the same structures and one k-point, VASP differed from our DFT code by a mean 0.7% in both 173 reaction energies (0.01 eV) and 100 removal energies (0.03 eV). Lower structures can still have been missed. A rebuilt layer's shift of levels depends on the structure that its search ended in, which all the methods share. In 76 such layers a second search moved it by a mean 22% (0.24 eV) in r²SCAN+rVV10, and by up to 2 eV, with a change of sign. It moved 78 plain overlayers' shifts by a mean 4%, and seven of those by 0.05 to 0.5 eV.", "lowest_structure_in_r²SCAN+rVV10": "Back bonds broken in the cell: 7. Added atoms that lie beneath a neighbour, other than H on N, O or a halogen: 1. Atoms other than H, N, O, S and halogens that lie over 1.2 Å from the starting places that they best match: 2 Ga (up to 4.4 Å; 2 lifted by over 1.5 Å, and at most 3.0). Still whole: 0 of the 8 HF. New bonds to the starting surface's terminal groups aren't counted, though those can take part. Formed, and still on the surface: 2 H₂O and 1 NH₃ (1 bonded to an atom of the surface).", "reaction_energies_eV (negative is downhill)": [{"reaction": "HF(g) → HF(surface, split or whole)", "mean_from_the_starting_surface": {"r²SCAN+rVV10": -1.3, "RPBE": -0.92, "rev-vdW-DF2": -1.13, "HSE06": -1.12}, "methods_on_its_sign": "they agree", "mean_from_6_to_8_in_the_cell": {"r²SCAN+rVV10": -1.21, "RPBE": -0.84, "rev-vdW-DF2": -1.08, "HSE06": -1.04}}], "taking_off_an_atom": {"about": "The energy to take one atom of the surface into the gas, alone or with ligands from within 5 Å. PET-MAD-S ranked up to 12 unlike atoms that have enough within that reach, mostly with only their own and the nearest others, and DFT relaxed what the easiest of those left behind. That had no further search, so each value is an upper bound on its reaction's energy in this cell. A lone atom was taken from a modified site. Bonds and moves are net changes, since a like atom can drop into the hole. Only these products were tried.", "from_this_surface": [{"leaves_as": "GaF₃(g)", "its_unpaired_electrons_in_r²SCAN+rVV10": 0, "energy_eV": {"RPBE": 1.97, "rev-vdW-DF2": 2.93, "HSE06": 2.85}, "methods_on_the_sign": "they agree", "bonds_cut": {"Ga–O": 4, "Ga–F": 1}, "net_bonds_gained_by_the_rest": {"Ga–O": 1}, "its_ligands": "It had 2 of its 3 ligands, and took 1 from other atoms.", "atoms_tried": 4, "largest_move_of_the_rest_Å": 3.05}, {"leaves_as": "NH₃(g)", "its_unpaired_electrons_in_r²SCAN+rVV10": 0, "energy_eV": {"RPBE": 1.02, "rev-vdW-DF2": 1.6, "HSE06": 1.49}, "methods_on_the_sign": "they agree", "bonds_cut": {"Ga–N": 1}, "its_ligands": "It had 3 of its 3 ligands already.", "atoms_tried": 1, "largest_move_of_the_rest_Å": 1.0, "with_the_rest_in_its_lowest_known_form": {"about": "Another calculation reached a lower structure of the remaining atoms, by taking NH₃ off the surface with added HF (8 in the cell), in another structure of that surface. Getting there from this one may take several hops, which weren't calculated.", "energy_eV": {"r²SCAN+rVV10": 1.66, "RPBE": 1.18, "rev-vdW-DF2": 1.48, "HSE06": 1.49}}}]}, "the_modified_layer": {"about": "All in r²SCAN+rVV10, as means over each group. For the surface's own atoms, two numbers are the values before and after the modification. Bonds are judged by distance. A back bond joins two of the starting surface's atoms, other than H and terminal groups, and counts as broken once it's 25% longer or another atom has gone into it. ICOHP (more negative for a stronger covalent bond, and not a bond energy) and the bond order ICOBI come from our DFT code's own, still provisional projection, and compare only between bonds of the same elements. Bader's charges are left out where their basins are in doubt. Löwdin's depend on the projection, and show only trends. The starting surface already has atoms like the added ones, so which count as added, here and in the structure, goes only by matching their places, and differs from the net change. That also counts any contact that has only slipped across our limit for a bond, with hardly a move.", "added_atoms": [{"atoms": "7 F, bonded to 1 Ga", "height_over_those_Å": 1.49, "Bader_charge_e": -0.77, "Löwdin_charge_e": -0.52, "F–Ga": {"length_Å": 1.816, "range_Å": [1.79, 1.86], "ICOHP_eV": -6.28, "ICOBI": 0.55}}, {"atoms": "1 F, bonded to 1 Ga, with at least one of those over 0.6 Å above it", "height_over_those_Å": -1.46, "Bader_charge_e": -0.8, "Löwdin_charge_e": -0.55, "F–Ga": {"length_Å": 1.875, "ICOHP_eV": -5.25, "ICOBI": 0.44}}, {"atoms": "6 H, bonded to 1 N", "height_over_those_Å": 0.4, "Bader_charge_e": 0.42, "Löwdin_charge_e": 0.33, "H–N": {"length_Å": 1.021, "ICOHP_eV": -9.1, "ICOBI": 0.83}}, {"atoms": "2 H, bonded to 1 O", "height_over_those_Å": -0.26, "Bader_charge_e": 0.62, "Löwdin_charge_e": 0.41, "H–O": {"length_Å": 0.975, "ICOHP_eV": -9.13, "ICOBI": 0.76}}], "net_change_in_the_count_of_H_atoms, by_their_bonds_to_atoms_other_than_H": {"H on N": 7, "H on O": 1}, "lowest_and_highest_added_atom_over_the_starting_top_Å": [-2.72, 2.66], "mean_distance_to_the_nearest_like_added_atom_Å": {"H": 2.39, "F": 3.15}, "the_surface's_atoms": [{"atoms": "4 Ga, bonded to 1 F of the added atoms", "rise_Å": -0.03, "Bader_charge_e": [1.74, 1.8], "change_of_Löwdin_charge_e": 0.09, "back_bonds_an_atom": {"before": 3.0, "kept": 2.8, "broken": 0.2}, "kept_back_bonds": {"to": "N", "length_Å": [1.94, 1.937], "ICOHP_eV": [-5.71, -5.68], "ICOBI": [0.665, 0.657]}}, {"atoms": "2 lifted Ga, bonded to 2 F of the added atoms", "rise_Å": 2.91, "Bader_charge_e": [1.74, 2.11], "change_of_Löwdin_charge_e": 0.31, "back_bonds_an_atom": {"before": 3.0, "kept": 0.5, "broken": 2.5}, "kept_back_bonds": {"to": "N", "length_Å": [1.945, 2.009], "ICOHP_eV": [-5.64, -4.67], "ICOBI": [0.657, 0.51]}}, {"atoms": "4 N, bonded to 1 H of the added atoms", "rise_Å": -0.02, "Bader_charge_e": [-1.66, -1.51], "change_of_Löwdin_charge_e": 0.03, "back_bonds_an_atom": {"before": 4.0, "kept": 3.0, "broken": 1.0}, "kept_back_bonds": {"to": "Ga", "length_Å": [1.937, 1.936], "ICOHP_eV": [-5.79, -5.69], "ICOBI": [0.674, 0.649]}}, {"atoms": "1 lifted N, bonded to 2 H of the added atoms", "rise_Å": 4.71, "Bader_charge_e": [-1.66, -1.19], "change_of_Löwdin_charge_e": 0.16, "back_bonds_an_atom": {"before": 4.0, "kept": 1.0, "broken": 3.0}, "kept_back_bonds": {"to": "Ga", "length_Å": [1.945, 2.009], "ICOHP_eV": [-5.64, -4.67], "ICOBI": [0.657, 0.51]}}, {"atoms": "2 lifted O, bonded to 1 H of the added atoms", "rise_Å": 2.06, "Bader_charge_e": [-1.27, -1.26], "change_of_Löwdin_charge_e": 0.09}], "broken_back_bonds_in_the_cell": 7, "held_by_hydrogen_bonds_alone": {"H₂O": 3}}, "levels_eV": {"about": "The edges are the highest filled and lowest empty levels on the mesh, from the vacuum over the top face. The whole slab's are often states of its untreated back, so the upper half's take only levels with a third or more of their weight above about the starting slab's middle, and can jump by 1 eV or more as a level crosses that share. They are a thin slab's, which may be surface states, and aren't the bulk's ionisation energy or electron affinity.", "edges": {"r²SCAN+rVV10": {"before": {"whole_slab": [-6.54, -3.9], "upper_half": [-6.54, -3.06]}, "after": {"whole_slab": [-7.33, -4.61], "upper_half": [-7.33, -3.71]}}, "HSE06": {"before": {"whole_slab": [-7.14, -3.73], "upper_half": [-7.14, -2.93]}, "after": {"whole_slab": [-7.98, -4.47], "upper_half": [-7.98, -3.61]}}}, "rise_of_the_vacuum_level_over_the_held_atoms'_potential": {"RPBE": 0.69, "rev-vdW-DF2": 0.69, "HSE06": 0.76}}, "other_structures": {"others_that_r²SCAN+rVV10_relaxed_to_within_0.01_to_0.2_eV_a_cell": 2, "some_with_other_sites_or_bonds (which needn't be the next lowest)": [{"r²SCAN+rVV10_energy_above_this_one_eV_a_cell": 1.72, "added_atoms": "6 F bonded to 1 Ga; 6 H bonded to 1 O; 2 H bonded to 1 N; 1 F bonded to 1 Ga, with at least one of those over 0.6 Å above it; 1 F bonded to 3 Ga. Broken bonds of the surface's own: 3."}, {"r²SCAN+rVV10_energy_above_this_one_eV_a_cell": 2.21, "added_atoms": "6 F bonded to 1 Ga; 4 H bonded to 1 N; 4 H bonded to 1 O; 1 F bonded to 1 Ga, with at least one of those over 0.6 Å above it; 1 F bonded to 2 Ga, with at least one of those over 0.6 Å above it. Broken bonds of the surface's own: 4."}, {"r²SCAN+rVV10_energy_above_this_one_eV_a_cell": 2.58, "added_atoms": "7 H bonded to 1 O; 5 F bonded to 1 Ga; 1 F bonded to 1 H; 1 F bonded to 3 Ga; 1 F held by hydrogen bonds alone; 1 H bonded to 1 F. Broken bonds of the surface's own: 0."}]}, "structure": {"about": "Relaxed in r²SCAN+rVV10, in Cartesian Å, and without its 57 deepest atoms.", "cell": [[11.006, 0.0, 0.0], [-5.503, 9.531, 0.0], [0.0, 0.0, 31.0]], "added": ["H 0.24 8.12 16.40", "H 6.23 4.00 15.71", "F 3.23 7.46 15.54", "F 5.99 0.97 15.54", "H 0.16 6.91 15.29", "F 5.70 6.25 15.17", "H -2.64 9.41 14.33", "F 1.78 3.00 13.15", "F 9.93 1.53 13.13", "F 7.04 3.29 13.11", "F -1.30 4.95 13.07", "F -0.61 8.25 12.79", "H 0.15 7.87 11.20", "H -1.52 8.80 11.19", "H -4.00 7.29 11.05", "H 6.99 5.45 11.01"], "others": ["H 3.18 5.27 16.40", "H 5.74 2.48 15.70", "H 4.13 4.20 15.68", "O 5.46 3.43 15.59", "O 3.35 4.83 15.56", "N 0.52 7.85 15.46", "H 1.55 7.77 15.46", "H -3.62 6.45 15.02", "H -2.20 8.09 15.00", "O -2.65 6.55 14.97", "O -1.96 9.07 14.96", "H 1.21 4.16 14.86", "O 0.64 4.94 14.82", "Ga 4.03 6.34 14.35", "H -0.13 4.68 14.29", "Ga -0.12 9.32 14.25", "H -2.34 6.02 14.22", "H 1.64 5.77 13.80", "H 7.85 0.48 13.75", "H 4.93 2.20 13.73", "H 5.39 8.32 13.56", "H 5.51 4.49 13.54", "H 1.15 0.87 13.54", "O 1.67 9.51 13.26", "O 4.65 1.41 13.25", "O 1.51 0.02 13.24", "O 2.32 6.22 13.23", "O 4.67 7.79 13.18", "O 4.70 4.88 13.17", "Ga 1.78 0.09 11.43", "Ga 1.92 6.32 11.43", "Ga 7.36 0.00 11.42", "Ga 4.60 1.60 11.41", "Ga 1.82 3.20 11.37", "Ga -0.93 1.61 11.36", "Ga 7.35 3.13 11.35", "Ga 4.60 7.94 11.34", "Ga 4.60 4.78 11.34", "Ga -0.99 4.85 11.30", "N 0.90 4.80 10.79", "N 3.67 3.19 10.77", "N 3.68 9.53 10.75", "N 3.58 0.10 10.74", "N 9.16 3.19 10.74", "N 1.07 7.91 10.74", "N 6.42 1.56 10.73", "N 0.89 1.64 10.72", "N 3.71 6.35 10.70", "N -4.59 8.04 10.70", "N 6.41 4.68 10.67", "O -1.89 6.27 10.60", "Ga 0.91 4.78 8.81", "Ga 0.91 7.93 8.80", "Ga 3.67 3.17 8.80", "Ga -1.84 9.52 8.80", "Ga 3.66 9.53 8.80", "Ga 6.42 1.57 8.79", "Ga -1.84 6.36 8.79", "Ga 9.17 3.18 8.79", "Ga 0.91 1.60 8.79", "Ga 3.67 6.35 8.77", "Ga -4.57 7.95 8.76", "Ga 6.43 4.77 8.74", "N -0.91 7.95 8.16", "N 1.84 3.19 8.15", "N 4.58 1.58 8.15", "N 1.83 9.52 8.14", "N 4.59 7.95 8.14", "N 1.83 6.35 8.14", "N 10.08 1.59 8.14", "N -0.91 4.76 8.14", "N 4.59 4.76 8.14", "N 1.83 0.02 8.13", "N 7.34 3.17 8.13", "N 7.33 6.36 8.13"]}, "run_times": ["r²SCAN+rVV10 relaxation of the starting surface in our DFT code, with other functionals' single points (132 atoms): 542 s on 16 vCPUs (AMD EPYC).", "r²SCAN+rVV10 relaxations of a gas in our DFT code, with other functionals' single points, 3 runs (2 to 4 atoms): 56 to 1,851 s each on 8 vCPUs (AMD EPYC, Intel Xeon).", "relaxations with the treatment undone, on the learned potential PET-MAD-S (1.6): 71 s on 16 vCPUs (Intel Xeon 6975P-C).", "HSE06 single points in our DFT code, from r²SCAN+rVV10's states (132 atoms): 793 s on 32 vCPUs (AMD EPYC).", "basin hopping on the learned potentials PET-MAD-XS and PET-MAD-S (1.6), 4 runs (148 atoms): 4,064 to 7,953 s each on 16 vCPUs (AMD EPYC).", "random changes to structures, with no calculation: 10 s on 4 vCPUs (Intel Xeon).", "relaxations with a learned potential, and not DFT, 5 runs (148 atoms): 2 to 51 s each on one shared H100.", "r²SCAN+rVV10 relaxations of a coverage's candidates in our DFT code, with other functionals' single points, 3 runs (148 atoms): 683 to 9,169 s each on 16 vCPUs (AMD EPYC, AMD EPYC 9755, Intel Xeon).", "r²SCAN+rVV10 relaxations of the surfaces that products leave behind, in our DFT code, with other functionals' single points (144 atoms): 2,261 s on 16 vCPUs (AMD EPYC 9755).", "HSE06 single points in our DFT code, from r²SCAN+rVV10's states (148 atoms): 94 s on one H100."]}